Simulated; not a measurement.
{"formula": "Na2ThNpN4", "space_group": "P2/m", "property": "altermagnetism and spin splitting", "method": {"name": "r²SCAN", "program": "dft", "known_error": "Its classing of a given order agreed with a second analysis for all 137 antiferromagnets in our tests, so it is as sure as the calculated order and structure."}, "notes": ["The values leave out spin–orbit coupling.", "The remaining notes are on the crystal's structure and ground state.", "A partly filled 5f shell has several states in r²SCAN, and a calculation can end in one that is up to 0.1 eV per atom above the lowest, with another gap and another ranking of the magnetic orders.", "The moments on neptunium are the spins alone, without the orbital moment, which opposes the spin and is usually as large or larger. The real moments on neptunium, and their order, may be quite different, or they may vanish.", "r²SCAN puts the filled 5f levels of neptunium too high and the empty ones too low, so the real gap may be much wider than r²SCAN's.", "With spin–orbit coupling a gap in r²SCAN is usually too narrow, so it needn't be nearer the real one than the gap without.", "r²SCAN can choose the wrong magnetic order, or give one to a crystal that really has none."], "structure": {"cell": {"a": 5.996, "b": 3.593, "c": 6.169, "beta": 110.19}, "sites": [["Na", "1a", 0, 0, 0], ["Na", "1f", 0, 0.5, 0.5], ["Th", "1e", 0.5, 0.5, 0], ["Np", "1g", 0.5, 0, 0.5], ["N", "2m", 0.3185, 0, 0.7335], ["N", "2n", 0.3108, 0.5, 0.288]], "relaxed_in": "r²SCAN", "starting_structure": "a calculated one from the Alexandria database"}, "values": {"is_altermagnet": false, "largest_spin_moment_within_a_sphere_μB": 1.12}, "ground_state": {"method": "r²SCAN", "program": "dft", "energy_above_hull_meV_per_atom": 15, "magnetic_order": "antiferromagnetic"}, "notes_on_the_results": {"notes": ["In the calculated order, spins are opposed in all of the Np–Np pairs at 3.59 Å. The real crystal's pattern can be another.", "It isn't an altermagnet, since a translation takes one spin's atoms to the other's, which makes the two spins' bands the same at every k-point. None of the orders that were searched is one."]}}